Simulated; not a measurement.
{"formula": "Na3Pd3IrO8", "space_group": "C2/m", "property": "magnetic ground state among collinear orders", "method": {"name": "r²SCAN", "program": "The DFT code, and the DFT code for spin–orbit coupling, in r²SCAN's locally collinear form", "known_error": "On insulators without a U in our tests, it told rightly whether a magnet has a net moment or is an antiferromagnet in 124 of 135, missed measured ordered moments by 0.4 μB on average, and gave an order to 9 of 22 that really have none. Its competing phases and elements may have used any of our builds. Put on one zero, their energies agreed within 0.13 meV per atom in nine of ten, but about one magnetic run in fifty ended in another state."}, "notes": ["The moments are spins alone, and a site's is that within a sphere whose radius is about 0.4 of its atom's shortest bond. That holds only a third to three quarters of a 4d or 5d ion's spin.", "A label such as O1 counts that element's sites, in the structure's order.", "The values with spin–orbit coupling rest on a further run, with no atom moved and the spins started along c. All the others leave it out.", "The magnetic orders were compared without spin–orbit coupling, which is strong on Ir, and can change which is lowest."], "caution": "Some of these results are doubtful; see the notes after them.", "values": {"magnetic_order": "antiferromagnetic", "kind_of_order_is_decided_in_this_method": true, "net_moment_μB_per_formula_unit": 0.0, "site_moments_μB": {"Ir": [0.74, -0.74], "O1": [0.03, -0.03], "O3": [0.18, -0.18]}, "with_spin_orbit": {"sizes_of_spin_moments_μB": {"Ir": 0.66, "O": {"from": 0.0, "to": 0.16}}}, "without_it_on_the_same_k_points": {"sizes_of_spin_moments_μB": {"Ir": 0.74, "O": {"from": 0.0, "to": 0.18}}}, "list_of_orders": [{"order": "the ground state's order (spins opposed in all of the Ir–Ir pairs at 6.02 Å, none at 6.06 Å and half at 6.63 Å)", "energy_meV_per_magnetic_atom": -10.4}, {"order": "spins opposed in all of the Ir–Ir pairs at 6.02 Å, all at 6.06 Å and half at 6.63 Å", "energy_meV_per_magnetic_atom": -10.1}, {"order": "spins opposed in none of the Ir–Ir pairs at 6.02 Å, none at 6.06 Å and all at 6.63 Å", "energy_meV_per_magnetic_atom": -1.5}, {"order": "spins opposed in none of the Ir–Ir pairs at 6.02 Å, all at 6.06 Å and all at 6.63 Å", "energy_meV_per_magnetic_atom": -0.5}, {"order": "parallel spins", "energy_meV_per_magnetic_atom": 0}]}, "structure": {"cell": {"a": 11.812, "b": 6.023, "c": 6.063, "beta": 117.33}, "sites": [["Na", "2a", 0, 0, 0], ["Na", "4f", 0.25, 0.25, 0.5], ["Pd", "2d", 0, 0.5, 0.5], ["Pd", "4e", 0.25, 0.25, 0], ["Ir", "2c", 0, 0, 0.5], ["O", "4i", 0.1846, 0, 0.7449], ["O", "4i", 0.3065, 0, 0.2527], ["O", "8j", 0.0334, 0.2445, 0.3262]], "relaxed_in": "r²SCAN", "starting_structure": "a calculated one from the Alexandria database"}, "ground_state": {"method": "r²SCAN", "program": "The DFT code, and the DFT code for spin–orbit coupling, in r²SCAN's locally collinear form", "energy_above_hull_meV_per_atom": 64}, "notes_on_the_results": {"notes": ["By their coarse meshes of k-points, the list's energies can be several meV off.", "Spins are opposed in all of the Ir–Ir pairs at 6.02 Å and in none at 6.06 Å. The spins form alternating (110) layers, 5.2 Å apart. With its spins parallel, the net moment is 2.00 μB per formula unit, which counts the spin outside the spheres too.", "This is the lowest state found from 13 collinear starts. The list's distances and energies, per Ir, are from rougher runs with fewer k-points, on the structure relaxed from parallel spins. With the full k-points, and relaxed only where that promised a gain, this state lies 10.4 meV per Ir below parallel spins. Relaxing this order promised next to no gain, so its structure is the one to which the parallel start relaxed. The list leaves out further states, from −0.2 up. In the list, the state at 0 is a metal.", "Without a U, the gap in r²SCAN of a compound with moments on an open d shell can be several times too narrow.", "The two runs' gaps are 0.38 eV with the coupling and 0.36 eV without it. The gap with the coupling is given as it stands, so its difference from the ground state's own gap includes the change of PAW data. The spins' common axis was held where it started, and another may be lower in energy.", "With spin–orbit coupling, Ir's spin density can point many ways within each atom, and r²SCAN has no unique form for that. The run with it takes the locally collinear form, which follows the spin's direction at each point. The gap and Ir's spin can depend strongly on that choice, and on the code. The projected form, which is the DFT code's default and takes only the spin along one axis, tends to give narrower gaps, and the multicollinear form wider ones. None is known to be the most accurate.", "The integral of the spin density's size, whatever its direction, is 1.94 μB per formula unit with the coupling and 2.14 without it."]}}